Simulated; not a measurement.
{"formula": "ZnGeAs2", "space_group": "I-42d", "property": "the elastic constants, and the bulk, shear and Young's moduli", "method": {"name": "small strains, starting from the crystal as relaxed in vdW-DF-cx", "program": "VASP 6.6.1", "run_in": "vdW-DF-cx", "as_run": ["VASP strained the relaxed crystal, in vdW-DF-cx."], "in_general": "The cell is strained slightly along each independent direction, its atoms are relaxed, and the elastic constants are read from the stresses, in the ground state's own method and magnetic order. The moduli are Hill's means for a dense polycrystal at 0 K. They say how a perfect crystal gives at first, and nothing of when it yields or breaks. Our DFT code, VASP or ABINIT gives the forces and stresses, and our own scripts fit the constants to them. Outside our DFT code they also relax the atoms, and they correct VASP's stress for its cutoff."}, "notes": ["VASP strained the relaxed crystal, in vdW-DF-cx."], "values": {"bulk_modulus_in_GPa": 66, "shear_modulus_in_GPa": 39, "Young's_modulus_in_GPa": 98}, "structure": {"cell": {"a": 5.668, "c": 11.202}, "sites": [["Zn", "4a", 0, 0, 0], ["Ge", "4b", 0, 0, 0.5], ["As", "8d", 0.2491, 0.25, 0.125]], "relaxed_in": "vdW-DF-cx", "starting_structure": "a measured one from the Crystallography Open Database"}, "notes_on_the_results": {"notes": ["Elastic constants in GPa (atoms relaxed under strains of about 1%, x along a and y in the plane of a and b): C₁₁ = 101, C₁₂ = 48.1, C₁₃ = 49.1, C₃₃ = 101, C₄₄ = 51.3, C₆₆ = 50.4.", "A polycrystal, by Hill's mean: bulk modulus 66.3 GPa, shear modulus 39.1 GPa, Young's modulus 98.0 GPa, Poisson's ratio 0.25."]}, "run_times": {"this_calculation": ["The learned potential PET-OMat, finite-difference Hessian to precondition DFT's relaxation, 4 runs (8 atoms): 8 to 11 s each on 4 vCPUs (Intel Xeon), summing to 37 s.", "VASP, vdW-DF-cx relaxation in a fixed cell for the elastic constants, 4 runs (8 atoms, 12×12×12 k-mesh, 3 steps): 11 to 38 min each on 16 vCPUs (AMD EPYC), summing to 92 min.", "Together these used 24 vCPU-hours."]}}